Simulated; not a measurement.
{"formula": "Rb3I2Cl", "space_group": "P-3m1", "property": "effective masses", "method": {"name": "r²SCAN+rVV10 without spin–orbit coupling or phonons, as the bare bands' conductivity masses, averaged over each edge's carriers at 300 K", "program": "The DFT code and BoltzTraP2 26.3.1", "known_error": "We have no test on bands as narrow as its holes', whose masses depend strongly on the functional, and whose real carriers often hop as small polarons, while in our tests the electrons' masses of 12 semiconductors were 8% off HSE06's."}, "notes": ["A carrier's mass is the harmonic mean over directions.", "The distance to the next band is the least at one k-point, among the states within 0.1 eV of the edge.", "Spin–orbit coupling on its heavy atoms can change the masses markedly.", "Spin–orbit coupling splits a degenerate valence top, and can make the holes' density-of-states mass lighter.", "Values are capped at 50 mₑ. A heavier mass is only rough, and the interpolation's noise can make it far too light.", "The remaining notes are on the crystal's structure and ground state.", "The gap of a halide in r²SCAN+rVV10 is typically 25 to 35% too narrow, by our tests.", "With spin–orbit coupling a gap in r²SCAN+rVV10 is usually too narrow, so it needn't be nearer the real one than the gap without."], "values": {"electron_mass_mₑ": 0.38, "electron_masses_by_direction_mₑ": {"in the ab plane": 0.39, "along c": 0.35}, "electron_density_of_states_mass_mₑ": 0.37, "effective_density_of_conduction_states_at_300_K_per_cm3": 5.7e+18, "conduction_bottom_at": "Γ", "distance_to_the_next_conduction_band_eV": 1.3, "hole_mass_mₑ": 3.2, "hole_masses_by_direction_mₑ": {"in the ab plane": 2.1, "along c": "over 50"}, "hole_density_of_states_mass_mₑ": 4.9, "effective_density_of_valence_states_at_300_K_per_cm3": 2.8e+20, "valence_top_at": "Γ", "distance_to_the_next_valence_band_eV": 0.0}, "structure": {"cell": {"a": 4.974, "c": 12.221}, "sites": [["Rb", "1a", 0, 0, 0], ["Rb", "2d", "1/3", "2/3", 0.3603], ["I", "2d", "1/3", "2/3", 0.8196], ["Cl", "1b", 0, 0, 0.5]], "relaxed_in": "r²SCAN+rVV10", "starting_structure": "a calculated one from the Open Quantum Materials Database"}, "ground_state": {"method": "r²SCAN+rVV10", "program": "dft", "energy_above_hull_meV_per_atom": 13, "magnetic_order": "none"}, "notes_on_the_results": {"notes": ["Holes, whose edge lies at Γ: 2.15 mₑ in the ab plane and 54 along c, with a harmonic mean of 3.16. Their density-of-states mass, with all bands and valleys, is 4.93 mₑ. Two bands meet at the edge, to within 5 meV."]}, "run_times": {"this_property": ["r²SCAN+rVV10 single point with band energies, 2 runs (6 atoms, 50 k-points): 6 s (bands at 31 k-points) and 14 s (bands at 22 k-points) on 4 vCPUs.", "r²SCAN+rVV10 single point with band energies, 4 runs (6 atoms, 50 k-points): from 4 s (bands at 118 k-points) to 8 s (bands at 320 k-points) on 16 vCPUs (AMD EPYC), summing to 22 s.", "BoltzTraP2, band interpolation and Boltzmann transport (6 atoms, 6 bands, 247 irreducible k-points): 13 s on 4 vCPUs (AMD EPYC).", "Together these used 8.1 vCPU-minutes."]}}